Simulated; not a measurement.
{"step": "SiBr3N(CH3)2* → SiBr2N(CH3)2* + Br*", "face": "C54-TiSi₂(131)", "about": "Part of a network of reactions for the thermal atomic layer deposition of TiSi2 on itself. The slab was cut from the crystal at rev-vdW-DF2's lattice (a = 4.805, b = 8.267, c = 8.541 Å), and is 7.5 Å thick, with its lowest 50% of atoms held and Si and Ti outermost. In rev-vdW-DF2 its surface energy is 10% above that of the lowest face that was tried, (111), at chemical potentials midway between those of the film's equilibria with its two neighbouring solids. In rev-vdW-DF2's tests of this slab with Cl, CO and an adatom, a finer k-mesh than the energies' moved an energy of adsorption by up to 0.01 eV (0.8%), a wider cell (where the site was the same) by 0.008 eV (0.5%), and more held layers by 0.01 eV (0.7%), where the percentages are of those energies' mean size. By rev-vdW-DF2's static energies this ending would take up more Si even at the film's Si-poor limit, so a lone fragment here binds to a face that would probably be partly covered. The film is taken to be this form of the crystal, though it may grow in another, or be amorphous.", "method": "Plane-wave PAW DFT in our DFT code. rev-vdW-DF2 made the structures and vibrations, from starts that learned potentials proposed, and r²SCAN+rVV10, optB88-vdW and RPBE are single points on those structures. optB88-vdW is close kin to rev-vdW-DF2, so their agreement shows little, and RPBE has no dispersion, so it binds large fragments too weakly. A star marks what is adsorbed. Each fragment is alone in its cell on a clean face, where a film that grows is crowded and rough. Energies are electronic, with no zero-point energy unless they say so. The slab is Ti24Si48, with its lowest 36 atoms held, in a cell of 1.11 nm² by 27.5 Å, with a dipole correction. Its k-mesh is 2×2 shifted for structures and 3×3 shifted for energies, which are extrapolated from a Gaussian smearing of 0.2 eV. Each energy had a search for lower electronic states. rev-vdW-DF2's also tested for a magnet, and the other methods have spin only where it found one. Wavenumbers are with the slab held still, so by the reduced mass the stretch of a bond to one of its atoms is too low, by up to about half where that atom is much the lighter. Reactants and products are each at their lowest found, and apart, from runs that aren't among those timed here. For a metal complex that any cycle doses, a whole silane, H2, O2, O3 and N2O, that is only among the forms in which it lands from the gas. Free molecules and solids were relaxed in rev-vdW-DF2 too, in cells and meshes of their own, and each method has one cutoff for them and the slab. Atoms count as bonded within 1.22 times the sum of their covalent radii plus 0.1 Å, and hollows of different stacking aren't told apart.", "search": "The learned potential PET-MAD began 18 scans and 40 guesses with the bonds half made, and refined the lowest, which it also tried at 24 other places. Another learned potential climbed from 32 copies of the lowest tops. DFT tried 2 of the lowest paths, and a lower one may exist. Moves between sites and conformers are taken to be faster than the step. One calculator jumped between all these structures, which is the likely cause of any warning on its trajectory's energy.", "known_errors": ["Against 15 barriers of small molecules on Ru, Rh, Ir and NiAl, derived from measurements (three are those of functionals that match molecular beams, one of them RPBE), the mean absolute error was 0.41 eV (46% of the mean size) in rev-vdW-DF2, 0.50 (55%) in r²SCAN+rVV10, 0.35 (39%) in optB88-vdW and 0.16 (18%) in RPBE. On average rev-vdW-DF2 put the 7 from the gas 0.56 eV (77%) too low, the 5 splittings on the surface 0.29 eV (31%) too low and the 3 recombinations 0.28 eV (22%) too high. In rev-vdW-DF2, 29 differences between them of over 0.2 eV (0.87 on average) were 58% off, and 86% had the right sign. So rev-vdW-DF2 missed our pass mark (0.2 eV and 25%, with differences under 50% off and 85% right in sign). RPBE met it. Trends between faces are barely tested. No measured case had a halogen, a precursor or a large ligand, or was on Mo or a silicide.", "A random 162 steps were searched again on PET-MAD alone, about three times as hard and from another seed. In rev-vdW-DF2 its top was over 0.1 eV lower (about 14% of a typical barrier) in 24, and that much higher in 11. Only 10 of the lower ones were converged saddles that lead to the products, and those were at most 0.5 eV lower.", "As a test of the program alone, VASP made r²SCAN+rVV10 single points on the same structures for 1099 steps of smaller fragments without spin. Its barriers differed from our DFT code's by a mean 0.004 eV (0.6% of their mean size), and by at most 0.03."], "outcome": "In DFT a rough band between a minimum of the reactants and one of the products showed no saddle above both, so the top is the highest minimum on it.", "top_above_the_reactants_eV": {"rev-vdW-DF2": 0.03, "r²SCAN+rVV10": 0.06, "optB88-vdW": 0.07, "RPBE": 0.37, "range": "0.34 eV, 257% of their mean size (0.04 eV without RPBE)"}, "top_above_the_free_molecule_eV": {"rev-vdW-DF2": -1.33, "r²SCAN+rVV10": -1.33, "optB88-vdW": -1.42, "RPBE": 0.33, "range": "1.75 eV, 159% of their mean size (0.09 eV without RPBE)", "signs": "differ, but only by RPBE's"}, "reaction_energy_eV": {"rev-vdW-DF2": -2.41, "r²SCAN+rVV10": -2.32, "optB88-vdW": -2.37, "RPBE": -2.17, "range": "0.24 eV, 10% of their mean size (0.09 eV without RPBE)", "signs": "agree"}, "rates": {"about": "By transition-state theory, at kT/h over the highest in free energy of the top and the two sides, with no tunnelling, diffusion or count of equivalent paths. Where two fragments meet, a constant is per site, and is to be multiplied by both coverages. The adsorbate's atoms vibrate harmonically on a rigid slab, with imaginary modes and those under 50 cm⁻¹ raised to that, which understates the entropy of what is loosely bound.", "°C": [200, 300, 400], "forward": {"rev-vdW-DF2_zero_point_change_to_the_top_eV": 0.0, "rev-vdW-DF2_prefactor_over_the_top_at_300_°C_per_s": "3.3e+12", "log10_rate_constant_per_s": {"rev-vdW-DF2": [12.1, 12.2, 12.3], "r²SCAN+rVV10": [11.8, 11.9, 12.1], "optB88-vdW": [11.6, 11.8, 12.0], "RPBE": [8.5, 9.2, 9.8], "range": [3.6, 3.0, 2.5], "range_without_RPBE": [0.5, 0.4, 0.3]}}, "backward": {"rev-vdW-DF2_zero_point_change_to_the_top_eV": 0.04, "rev-vdW-DF2_prefactor_over_the_top_at_300_°C_per_s": "5.2e+11", "log10_rate_constant_per_s": {"rev-vdW-DF2": [-14.7, -10.1, -6.8], "r²SCAN+rVV10": [-14.1, -9.6, -6.4], "optB88-vdW": [-14.7, -10.1, -6.8], "RPBE": [-15.8, -11.0, -7.6], "range": [1.7, 1.4, 1.2], "range_without_RPBE": [0.6, 0.5, 0.4]}}, "from_the_gas": {"about": "Of an ideal gas that is trapped at every collision, and then either leaves or takes this step, on 15 sites a nm².", "collisions_per_site_and_s_at_10_Pa": [4600.0, 4200.0, 3800.0], "log10_chance_per_collision": {"rev-vdW-DF2": [0.0, 0.0, 0.0], "r²SCAN+rVV10": [0.0, 0.0, 0.0], "optB88-vdW": [0.0, 0.0, 0.0], "RPBE": [-9.7, -8.8, -8.2], "range": [9.7, 8.8, 8.2], "range_without_RPBE": [0.0, 0.0, 0.0]}}}, "in_rev-vdW-DF2": {"apart": {"SiBr3N(CH3)2*": "Br to 1 Ti (×2)", "Br*": "Br to 1 Ti", "SiBr2N(CH3)2*": "Si to 1 Si and 1 Ti; Br to 1 Ti (×2)"}, "along_the_path": {"before": {"eV_against_the_top_on_the_structures_mesh": 0.0, "parting_Si10–Br11_Å": 2.31, "bonded": "N to 1 Ti; Br to 1 Ti (×2)"}, "top": {"eV_against_the_top_on_the_structures_mesh": 0.0, "parting_Si10–Br11_Å": 2.31, "bonded": "N to 1 Ti; Br to 1 Ti (×2)"}, "after": {"eV_against_the_top_on_the_structures_mesh": -1.19, "parting_Si10–Br11_Å": 4.12, "bonded": "N to 1 Ti; Si to 1 Si and 1 Ti; Br to 2 Ti; Br to 1 Ti"}}, "at_the_top": {"bonds_to_the_slab_Å": {"N5–Ti(s)": [2.39], "Br11–Ti(s)": [2.84], "Br12–Ti(s)": [3.03]}, "own_bonds_Å": {"C1–N5": 1.5, "N5–C6": 1.5, "N5–Si10": 1.79, "Si10–Br11": 2.31, "Si10–Br12": 2.24, "Si10–Br13": 2.25}, "bader_charge_e": -0.21, "bader_charges_e": {"C1": 0.26, "N5": -1.43, "C6": 0.24, "Si10": 2.43, "Br11": -0.62, "Br12": -0.64, "Br13": -0.63}, "work_function_eV": {"clean": 4.38, "with_it": 3.73}, "d_band_centre_of_the_bonded_atoms_when_clean_eV": 1.04, "largest_move_of_a_slab_atom_Å": 0.15, "wavenumbers_cm-1": "26 27 44 46 62 65 91 104 112 118 172 193 208 245 262 290 355 399 438 465 620 850 978 1073 1078 1133 1197 1385 1410 1416 1429 1435 1448 2917 2921 2985 2996 3025 3028", "structure_Å": "C1 0.00 0.00 2.92; H2 0.30 0.95 2.45; H3 0.07 0.10 4.02; H4 -1.04 -0.21 2.63; N5 0.91 -1.09 2.44; C6 2.29 -0.78 2.94; H7 2.29 -0.67 4.04; H8 2.62 0.17 2.48; H9 3.00 -1.57 2.65; Si10 0.37 -2.68 3.05; Br11 -1.83 -3.24 2.58; Br12 1.82 -4.29 2.46; Br13 0.34 -2.58 5.29; Ti(s) 1.20 -1.05 0.06; Ti(s) -2.39 -4.28 -0.01; Ti(s) 2.15 -4.05 -0.55"}}, "notes": ["SiBr3N(CH3)2* is taken as it lands from the gas, with no full bond from its Si to the slab. A form with one may be much lower, and may be the one in which it lands on another face.", "Another path has a saddle in rev-vdW-DF2, at +0.24 eV from this top."], "doubts": ["Some of these results are doubtful; see the notes after them."], "notes_on_the_results": {"doubts": ["SiBr2N(CH3)2* is 0.25 eV higher in rev-vdW-DF2 in the lowest pose found with no bond past the usual limit."]}, "run_times": ["a search for a fragment's poses with the learned potential PET-MAD (85 atoms): 1,013 s on 16 vCPUs (AMD EPYC).", "a search for a step's saddles with the learned potential PET-MAD (85 atoms): 1,603 s on 16 vCPUs (AMD EPYC).", "rev-vdW-DF2 search for a saddle and its ends in our DFT code, with the learned potential PET-MAD choosing the steps (85 atoms): 3,017 s on 16 vCPUs (Intel Xeon).", "rev-vdW-DF2 relaxation of a slab in our DFT code (72 atoms): 31 s on 16 vCPUs (AMD EPYC).", "rev-vdW-DF2 single point on a slab in our DFT code, with a search for lower electronic states, 3 runs (72 to 85 atoms): 82 to 1,055 s each on 16 vCPUs (AMD EPYC, Intel Xeon).", "r²SCAN+rVV10 single point on a slab in our DFT code, with a search for lower electronic states, 2 runs (72 to 85 atoms): 239 to 293 s each on 16 vCPUs (Intel Xeon).", "optB88-vdW single point on a slab in our DFT code, with a search for lower electronic states, 2 runs (72 to 85 atoms): 39 to 109 s each on 16 vCPUs (AMD EPYC, Intel Xeon).", "RPBE single point on a slab in our DFT code, with a search for lower electronic states, 2 runs (72 to 85 atoms): 40 to 65 s each on 16 vCPUs (AMD EPYC, Intel Xeon).", "searches for saddles and their ends with a learned potential, and not DFT (85 atoms): 29 s on one shared H100.", "rev-vdW-DF2 force constants of an adsorbate by finite differences in our DFT code, 3 runs (85 atoms): 340 to 533 s each on 16 vCPUs (AMD EPYC, Intel Xeon)."]}